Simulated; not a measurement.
{"formula": "La6Sb2Te3S", "space_group": "C2/m", "property": "Bader charges", "method": {"name": "r²SCAN+rVV10, with Bader's analysis of the density", "program": "our DFT code", "known_error": "In our tests on over 100 crystals, our DFT code's and VASP's mean charges of an element differed by 0.01 e in the median, and by about 0.3 e at most, in perchlorates, where our DFT code's match a calculation with all the electrons."}, "notes": ["Sites are numbered by element in the order of the structure's list, and are given only where an element's atoms differ by 0.05 e or more.", "A Bader charge is not an oxidation state: in a salt it's usually smaller, and in an alloy it also counts how the atoms share the space.", "Our own script averages the atoms' charges, and gives any maximum of the density on a bond between two like atoms of a non-metal or metalloid to those atoms.", "Electrons between the atoms, as in an electride, count as an atom's unless the density has a maximum there.", "The values leave out spin–orbit coupling."], "values": {"mean_charges_e": {"La": 1.53, "Sb": -1.7, "Te": -1.38, "S": -1.64}, "charges_of_unlike_sites_e": {"La1": 1.52, "La2": 1.56, "La3": 1.51}, "mean_basin_volumes_Å3": {"La": 24.5, "Sb": 42.7, "Te": 43.2, "S": 30.5}}, "structure": {"cell": {"a": 19.781, "b": 4.503, "c": 9.08, "beta": 104}, "sites": [["La", "4i", 0.1531, 0, 0.5797], ["La", "4i", 0.1676, 0, 0.0791], ["La", "4i", 0.4995, 0, 0.7207], ["Sb", "4i", 0.3347, 0, 0.1683], ["Te", "2a", 0, 0, 0], ["Te", "4i", 0.3287, 0, 0.6638], ["S", "2c", 0, 0, 0.5]], "relaxed_in": "r²SCAN+rVV10", "starting_structure": "a calculated one from the Alexandria database"}, "ground_state": {"method": "r²SCAN+rVV10", "program": "our DFT code", "energy_above_hull_meV_per_atom": 27, "magnetic_order": "none"}, "run_times": {"this_property": ["Our DFT code, r²SCAN+rVV10 single point with Bader charges (12 atoms, 270 k-points): 31 s on 16 vCPUs (AMD EPYC)."]}}